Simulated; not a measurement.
{"material": "amorphous Hf₀.₉Zr₀.₁O₂ on GaN", "family": "amorphous insulators on GaN and silicon carbide", "design": {"channel": "GaN", "host": "Hf", "guest": "Zr", "share": 0.1, "nitrogen": 0}, "what": "one periodic stack of amorphous Hf₀.₉Zr₀.₁O₂ and GaN(0001), with two interfaces", "formula": "Ga120Hf32Zr3H18N120O79", "method": "Quenched from the melt with the learned potential PET-MAD, and partly relaxed in r²SCAN with the channel's inner planes held. The barriers use this stack's line-up, HSE06 edges for the channel, and dielectric-dependent PBE0 edges for the vibrating glass. The channel is two mirrored halves, whose backs are capped with hydrogen and face each other across a gap.", "check_against_measurements": {"summary": "Barriers for holes were compared with 18 photoemission values from three groups, mostly of simple oxides on GaN. A change of insulator within one group's values was 0.63 eV off, against 1.03 eV for predicting no change, but among the metal oxides alone it was hardly better than predicting no change. Barriers for electrons failed the same check (1.6 eV off, no better than no change), and oxynitrides, the interface's own dipole and the other properties are unchecked.", "properties": {"barrier for holes": {"bar": "missed, with an error in a change of 0.63 eV, where 0.5 was allowed and predicting no change gives 1.03", "least_change_taken_as_resolved": "0.65 eV"}}, "failed": {"barrier for electrons": "an error in a change of 1.63 eV, against a bar of 0.50 and 1.60 for predicting no change"}}, "known_limit": "Against 12 measured cases on GaN and SiC, ten of this method's conduction edges were within about 0.8 eV, as often high as low. MgO's was about 3 eV too low, and that of an oxide of Al and Ti 1.5 eV too high. So a change in the barrier for electrons between insulators was no better than predicting none.", "caveats": ["By our own rule, a cell is partly crystallised if its cations' strongest Bragg peak is over half a perfect crystal's. Glassy ones have 0.15 to 0.4 of it, and some lie between.", "The hybrid's gaps of these glasses can miss those of real films by about 2 eV either way. Silica's is 9.9 eV against a measured 8.9 (Afanas'ev and Stesmans, 2000), and MgO's barriers on GaN are 2.3 eV for holes and 0.1 for electrons, against a measured 1.2 and 2.8 (Supardan and colleagues, 2019)."], "against_photoemission": "This very pair wasn't compared. In the check's HfO₂ on GaN, the barrier for holes is 0.31 eV above the median of 2 series of measurements (whose values span 1.3 eV). This design may miss by another amount.", "quench_ps": 13.8, "partly_crystallised": false, "strongest_bragg_peak_of_the_cations": 0.297, "barriers_ev": {"electrons": 2.024, "holes": 0.947}, "r2scan_gap_at_one_k_point_ev": 2.417, "largest_force_left_ev_angstrom": 0.106, "structure_from_learned_potential": {"lattice_angstrom": [[9.567, 5.524, 0.0], [-9.567, 5.524, 0.0], [0.0, 0.0, 44.883]], "sites_fractional": [["Ga", 0.002, 0.5027, 0.6241], ["Ga", 0.168, 0.8399, 0.6251], ["Ga", 0.9955, 0.0047, 0.6227], ["Ga", 0.1659, 0.342, 0.6257], ["Ga", 0.3332, 0.676, 0.6273], ["Ga", 0.3277, 0.1687, 0.6268], ["Ga", 0.4942, 0.4991, 0.6233], ["Ga", 0.6644, 0.8295, 0.6237], ["Ga", 0.5011, 0.0084, 0.6238], ["Ga", 0.6688, 0.3328, 0.6256], ["Ga", 0.8288, 0.6652, 0.6233], ["Ga", 0.8266, 0.1605, 0.625], ["N", 0.1667, 0.6718, 0.6112], ["N", 0.3322, 0.0062, 0.6103], ["N", 0.1646, 0.1736, 0.6108], ["N", 0.3317, 0.5089, 0.6108], ["N", 0.4999, 0.8377, 0.6118], ["N", 0.4995, 0.3318, 0.6123], ["N", 0.6626, 0.6632, 0.6094], ["N", 0.8274, 0.9973, 0.6093], ["N", 0.6679, 0.1702, 0.6096], ["N", 0.8339, 0.5004, 0.6106], ["N", 0.9972, 0.8345, 0.6114], ["N", 0.9946, 0.3312, 0.6118], ["Ga", 0.1674, 0.6677, 0.5675], ["Ga", 0.3331, 0.0012, 0.5672], ["Ga", 0.1673, 0.1682, 0.5673], ["Ga", 0.3328, 0.5015, 0.5674], ["Ga", 0.4995, 0.8334, 0.5676], ["Ga", 0.4999, 0.3322, 0.5679], ["Ga", 0.6662, 0.6662, 0.5664], ["Ga", 0.8324, 0.9998, 0.5665], ["Ga", 0.6671, 0.1673, 0.5668], ["Ga", 0.8333, 0.4995, 0.5671], ["Ga", 0.0, 0.8333, 0.5673], ["Ga", 0.9993, 0.3325, 0.5677], ["N", 0.0, 0.5, 0.553], ["N", 0.1667, 0.8333, 0.553], ["N", 0.0, 0.0, 0.553], ["N", 0.1667, 0.3333, 0.553], ["N", 0.3333, 0.6667, 0.553], ["N", 0.3333, 0.1667, 0.553], ["N", 0.5, 0.5, 0.553], ["N", 0.6667, 0.8333, 0.553], ["N", 0.5, 0.0, 0.553], ["N", 0.6667, 0.3333, 0.553], ["N", 0.8333, 0.6667, 0.553], ["N", 0.8333, 0.1667, 0.553], ["Ga", 0.0, 0.5, 0.5094], ["Ga", 0.1667, 0.8333, 0.5094], ["Ga", 0.0, 0.0, 0.5094], ["Ga", 0.1667, 0.3333, 0.5094], ["Ga", 0.3333, 0.6667, 0.5094], ["Ga", 0.3333, 0.1667, 0.5094], ["Ga", 0.5, 0.5, 0.5094], ["Ga", 0.6667, 0.8333, 0.5094], ["Ga", 0.5, 0.0, 0.5094], ["Ga", 0.6667, 0.3333, 0.5094], ["Ga", 0.8333, 0.6667, 0.5094], ["Ga", 0.8333, 0.1667, 0.5094], ["N", 0.1667, 0.6667, 0.4951], ["N", 0.3333, 1.0, 0.4951], ["N", 0.1667, 0.1667, 0.4951], ["N", 0.3333, 0.5, 0.4951], ["N", 0.5, 0.8333, 0.4951], ["N", 0.5, 0.3333, 0.4951], ["N", 0.6667, 0.6667, 0.4951], ["N", 0.8333, 1.0, 0.4951], ["N", 0.6667, 0.1667, 0.4951], ["N", 0.8333, 0.5, 0.4951], ["N", 0.0, 0.8333, 0.4951], ["N", 1.0, 0.3333, 0.4951], ["Ga", 0.1667, 0.6667, 0.4515], ["Ga", 0.3333, 1.0, 0.4515], ["Ga", 0.1667, 0.1667, 0.4515], ["Ga", 0.3333, 0.5, 0.4515], ["Ga", 0.5, 0.8333, 0.4515], ["Ga", 0.5, 0.3333, 0.4515], ["Ga", 0.6667, 0.6667, 0.4515], ["Ga", 0.8333, 1.0, 0.4515], ["Ga", 0.6667, 0.1667, 0.4515], ["Ga", 0.8333, 0.5, 0.4515], ["Ga", 0.0, 0.8333, 0.4515], ["Ga", 1.0, 0.3333, 0.4515], ["N", 0.0, 0.5, 0.4373], ["N", 0.1667, 0.8333, 0.4373], ["N", 0.0, 0.0, 0.4373], ["N", 0.1667, 0.3333, 0.4373], ["N", 0.3333, 0.6667, 0.4373], ["N", 0.3333, 0.1667, 0.4373], ["N", 0.5, 0.5, 0.4373], ["N", 0.6667, 0.8333, 0.4373], ["N", 0.5, 0.0, 0.4373], ["N", 0.6667, 0.3333, 0.4373], ["N", 0.8333, 0.6667, 0.4373], ["N", 0.8333, 0.1667, 0.4373], ["Ga", 0.0, 0.5, 0.3937], ["Ga", 0.1667, 0.8333, 0.3937], ["Ga", 0.0, 0.0, 0.3937], ["Ga", 0.1667, 0.3333, 0.3937], ["Ga", 0.3333, 0.6667, 0.3937], ["Ga", 0.3333, 0.1667, 0.3937], ["Ga", 0.5, 0.5, 0.3937], ["Ga", 0.6667, 0.8333, 0.3937], ["Ga", 0.5, 0.0, 0.3937], ["Ga", 0.6667, 0.3333, 0.3937], ["Ga", 0.8333, 0.6667, 0.3937], ["Ga", 0.8333, 0.1667, 0.3937], ["N", 0.1667, 0.6667, 0.3794], ["N", 0.3333, 1.0, 0.3794], ["N", 0.1667, 0.1667, 0.3794], ["N", 0.3333, 0.5, 0.3794], ["N", 0.5, 0.8333, 0.3794], ["N", 0.5, 0.3333, 0.3794], ["N", 0.6667, 0.6667, 0.3794], ["N", 0.8333, 1.0, 0.3794], ["N", 0.6667, 0.1667, 0.3794], ["N", 0.8333, 0.5, 0.3794], ["N", 0.0, 0.8333, 0.3794], ["N", 1.0, 0.3333, 0.3794], ["H", 0.3333, 1.0, 0.3567], ["H", 0.1667, 0.1667, 0.3567], ["H", 0.3333, 0.5, 0.3567], ["H", 0.5, 0.8333, 0.3567], ["H", 0.6667, 0.6667, 0.3567], ["H", 0.6667, 0.1667, 0.3567], ["H", 0.8333, 0.5, 0.3567], ["H", 0.0, 0.8333, 0.3567], ["H", 1.0, 0.3333, 0.3567], ["Ga", 0.0065, 0.4945, 0.0006], ["Ga", 0.1672, 0.824, 0.0006], ["Ga", 0.005, 0.9959, 0.9997], ["Ga", 0.1671, 0.3254, 0.9997], ["Ga", 0.3373, 0.6685, 0.0018], ["Ga", 0.3337, 0.1621, 0.9998], ["Ga", 0.5009, 0.495, 0.0016], ["Ga", 0.6654, 0.8289, 0.9992], ["Ga", 0.5033, 0.9944, 0.9991], ["Ga", 0.6663, 0.3274, 0.0013], ["Ga", 0.8355, 0.6636, 0.0031], ["Ga", 0.8343, 0.1629, 0.0012], ["N", 0.1679, 0.6611, 0.0159], ["N", 0.3351, 0.9946, 0.0126], ["N", 0.1685, 0.1615, 0.0149], ["N", 0.3329, 0.4964, 0.0132], ["N", 0.5051, 0.8324, 0.0154], ["N", 0.4999, 0.3283, 0.0152], ["N", 0.6666, 0.6642, 0.015], ["N", 0.8352, 0.9942, 0.0127], ["N", 0.667, 0.1615, 0.015], ["N", 0.8367, 0.4946, 0.0136], ["N", 0.0037, 0.8306, 0.0153], ["N", 0.0018, 0.327, 0.0151], ["Ga", 0.1666, 0.6661, 0.0585], ["Ga", 0.3339, 0.9994, 0.0571], ["Ga", 0.167, 0.1661, 0.0579], ["Ga", 0.3327, 0.4993, 0.0576], ["Ga", 0.5011, 0.8339, 0.0583], ["Ga", 0.4997, 0.3324, 0.0583], ["Ga", 0.6663, 0.667, 0.0582], ["Ga", 0.8336, 0.9989, 0.0573], ["Ga", 0.6664, 0.1655, 0.058], ["Ga", 0.834, 0.4989, 0.0579], ["Ga", 0.0012, 0.8339, 0.0583], ["Ga", 0.0005, 0.3326, 0.0581], ["N", 0.0, 0.5, 0.0721], ["N", 0.1667, 0.8333, 0.0721], ["N", 0.0, 0.0, 0.0721], ["N", 0.1667, 0.3333, 0.0721], ["N", 0.3333, 0.6667, 0.0721], ["N", 0.3333, 0.1667, 0.0721], ["N", 0.5, 0.5, 0.0721], ["N", 0.6667, 0.8333, 0.0721], ["N", 0.5, 0.0, 0.0721], ["N", 0.6667, 0.3333, 0.0721], ["N", 0.8333, 0.6667, 0.0721], ["N", 0.8333, 0.1667, 0.0721], ["Ga", 0.0, 0.5, 0.1157], ["Ga", 0.1667, 0.8333, 0.1157], ["Ga", 0.0, 0.0, 0.1157], ["Ga", 0.1667, 0.3333, 0.1157], ["Ga", 0.3333, 0.6667, 0.1157], ["Ga", 0.3333, 0.1667, 0.1157], ["Ga", 0.5, 0.5, 0.1157], ["Ga", 0.6667, 0.8333, 0.1157], ["Ga", 0.5, 0.0, 0.1157], ["Ga", 0.6667, 0.3333, 0.1157], ["Ga", 0.8333, 0.6667, 0.1157], ["Ga", 0.8333, 0.1667, 0.1157], ["N", 0.1667, 0.6667, 0.13], ["N", 0.3333, 1.0, 0.13], ["N", 0.1667, 0.1667, 0.13], ["N", 0.3333, 0.5, 0.13], ["N", 0.5, 0.8333, 0.13], ["N", 0.5, 0.3333, 0.13], ["N", 0.6667, 0.6667, 0.13], ["N", 0.8333, 1.0, 0.13], ["N", 0.6667, 0.1667, 0.13], ["N", 0.8333, 0.5, 0.13], ["N", 0.0, 0.8333, 0.13], ["N", 1.0, 0.3333, 0.13], ["Ga", 0.1667, 0.6667, 0.1736], ["Ga", 0.3333, 1.0, 0.1736], ["Ga", 0.1667, 0.1667, 0.1736], ["Ga", 0.3333, 0.5, 0.1736], ["Ga", 0.5, 0.8333, 0.1736], ["Ga", 0.5, 0.3333, 0.1736], ["Ga", 0.6667, 0.6667, 0.1736], ["Ga", 0.8333, 1.0, 0.1736], ["Ga", 0.6667, 0.1667, 0.1736], ["Ga", 0.8333, 0.5, 0.1736], ["Ga", 0.0, 0.8333, 0.1736], ["Ga", 1.0, 0.3333, 0.1736], ["N", 0.0, 0.5, 0.1879], ["N", 0.1667, 0.8333, 0.1879], ["N", 0.0, 0.0, 0.1879], ["N", 0.1667, 0.3333, 0.1879], ["N", 0.3333, 0.6667, 0.1879], ["N", 0.3333, 0.1667, 0.1879], ["N", 0.5, 0.5, 0.1879], ["N", 0.6667, 0.8333, 0.1879], ["N", 0.5, 0.0, 0.1879], ["N", 0.6667, 0.3333, 0.1879], ["N", 0.8333, 0.6667, 0.1879], ["N", 0.8333, 0.1667, 0.1879], ["Ga", 0.0, 0.5, 0.2315], ["Ga", 0.1667, 0.8333, 0.2315], ["Ga", 0.0, 0.0, 0.2315], ["Ga", 0.1667, 0.3333, 0.2315], ["Ga", 0.3333, 0.6667, 0.2315], ["Ga", 0.3333, 0.1667, 0.2315], ["Ga", 0.5, 0.5, 0.2315], ["Ga", 0.6667, 0.8333, 0.2315], ["Ga", 0.5, 0.0, 0.2315], ["Ga", 0.6667, 0.3333, 0.2315], ["Ga", 0.8333, 0.6667, 0.2315], ["Ga", 0.8333, 0.1667, 0.2315], ["N", 0.1667, 0.6667, 0.2457], ["N", 0.3333, 1.0, 0.2457], ["N", 0.1667, 0.1667, 0.2457], ["N", 0.3333, 0.5, 0.2457], ["N", 0.5, 0.8333, 0.2457], ["N", 0.5, 0.3333, 0.2457], ["N", 0.6667, 0.6667, 0.2457], ["N", 0.8333, 1.0, 0.2457], ["N", 0.6667, 0.1667, 0.2457], ["N", 0.8333, 0.5, 0.2457], ["N", 0.0, 0.8333, 0.2457], ["N", 1.0, 0.3333, 0.2457], ["H", 0.3333, 1.0, 0.2685], ["H", 0.1667, 0.1667, 0.2685], ["H", 0.3333, 0.5, 0.2685], ["H", 0.5, 0.8333, 0.2685], ["H", 0.6667, 0.6667, 0.2685], ["H", 0.6667, 0.1667, 0.2685], ["H", 0.8333, 0.5, 0.2685], ["H", 0.0, 0.8333, 0.2685], ["H", 1.0, 0.3333, 0.2685], ["Zr", 0.0041, 0.8129, 0.9352], ["O", 0.3477, 0.1087, 0.8603], ["O", 0.7097, 0.3305, 0.6668], ["O", 0.1659, 0.1643, 0.7176], ["Hf", 0.6723, 0.6559, 0.9363], ["O", 0.4753, 0.4877, 0.6644], ["O", 0.4397, 0.427, 0.801], ["O", 0.8437, 0.3167, 0.9095], ["Hf", 0.6763, 0.1694, 0.9333], ["Hf", 0.2993, 0.3476, 0.6939], ["Hf", 0.1792, 0.8307, 0.877], ["O", 0.7231, 0.7205, 0.8378], ["O", 0.5676, 0.9334, 0.708], ["Hf", 0.2756, 0.6711, 0.8232], ["Hf", 0.8567, 0.1054, 0.7672], ["O", 0.1966, 0.1661, 0.8113], ["O", 0.2371, 0.4546, 0.72], ["O", 0.3455, 0.8693, 0.9047], ["Zr", 0.7991, 0.9578, 0.6922], ["O", 0.9261, 0.8826, 0.7116], ["O", 0.2834, 0.1756, 0.6672], ["O", 0.3504, 0.644, 0.9117], ["O", 0.6558, 0.6386, 0.7765], ["O", 0.2446, 0.3422, 0.8539], ["Hf", 0.161, 0.7877, 0.7529], ["O", 0.9657, 0.3446, 0.8473], ["O", 0.0261, 0.1669, 0.9086], ["O", 0.3414, 0.3304, 0.91], ["O", 0.7847, 0.107, 0.6647], ["O", 0.6218, 0.006, 0.9028], ["O", 0.523, 0.4926, 0.9606], ["O", 0.0461, 0.6739, 0.9069], ["Hf", 0.3738, 0.9086, 0.694], ["O", 0.8232, 0.1122, 0.7222], ["O", 0.3501, 0.7204, 0.9624], ["O", 0.2228, 0.9267, 0.7188], ["O", 0.5062, 0.1243, 0.719], ["O", 0.8411, 0.7521, 0.9058], ["O", 0.0508, 0.4851, 0.9606], ["Hf", 0.8563, 0.4924, 0.7562], ["O", 0.1162, 0.4638, 0.9049], ["Zr", 0.5104, 0.8209, 0.7517], ["Hf", 0.1844, 0.6413, 0.9338], ["Hf", 0.0961, 0.2923, 0.8204], ["O", 0.3235, 0.7146, 0.6688], ["O", 0.8338, 0.1788, 0.9599], ["O", 0.137, 0.7769, 0.9603], ["Hf", 0.2539, 0.965, 0.8159], ["O", 0.4366, 0.9404, 0.7649], ["O", 0.0166, 0.521, 0.6661], ["O", 0.5039, 0.0457, 0.6638], ["Hf", 0.7935, 0.2642, 0.8188], ["O", 0.1814, 0.4832, 0.8078], ["O", 0.0304, 0.5896, 0.7237], ["Hf", 0.6379, 0.6199, 0.6906], ["O", 0.519, 0.4696, 0.8567], ["O", 0.9573, 0.9853, 0.766], ["O", 0.8358, 0.6837, 0.9624], ["Hf", 0.5018, 0.8323, 0.9285], ["O", 0.8235, 0.5114, 0.8595], ["Hf", 0.9649, 0.4739, 0.8776], ["Hf", 0.1702, 0.1447, 0.9286], ["O", 0.6505, 0.3706, 0.7668], ["O", 0.6403, 0.8052, 0.9568], ["O", 0.147, 0.2861, 0.9593], ["O", 0.6532, 0.4869, 0.9117], ["O", 0.1869, 0.9663, 0.7736], ["O", 0.977, 0.0096, 0.6637], ["O", 0.4818, 0.4709, 0.7181], ["Hf", 0.5006, 0.3256, 0.9334], ["O", 0.2069, 0.7676, 0.7952], ["O", 0.7043, 0.9031, 0.7683], ["O", 0.1445, 0.9645, 0.9074], ["O", 0.7585, 0.5749, 0.7212], ["O", 0.8019, 0.3488, 0.7203], ["O", 0.7955, 0.623, 0.6644], ["Hf", 0.1673, 0.1382, 0.7642], ["O", 0.6429, 0.1753, 0.8479], ["O", 0.071, 0.2497, 0.7729], ["O", 0.9492, 0.707, 0.763], ["O", 0.6617, 0.7653, 0.7214], ["Hf", 0.3726, 0.509, 0.8847], ["O", 0.1902, 0.8802, 0.6655], ["Hf", 0.0031, 0.3009, 0.9327], ["O", 0.4456, 0.7096, 0.7914], ["Hf", 0.5232, 0.4423, 0.7599], ["O", 0.5275, 0.1867, 0.9083], ["O", 0.3792, 0.2381, 0.7555], ["O", 0.6719, 0.7946, 0.6643], ["Hf", 0.8532, 0.5032, 0.6893], ["O", 0.0977, 0.8777, 0.8432], ["Hf", 0.1239, 0.999, 0.6902], ["Hf", 0.82, 0.7914, 0.7522], ["O", 0.8821, 0.1466, 0.8126], ["O", 0.6419, 0.3, 0.9605], ["Hf", 0.493, 0.0509, 0.8742], ["O", 0.5724, 0.667, 0.8995], ["O", 0.9009, 0.4352, 0.7927], ["O", 0.1394, 0.6403, 0.8573], ["O", 0.4356, 0.1553, 0.8062], ["Hf", 0.1805, 0.5635, 0.6971], ["Hf", 0.5125, 0.1485, 0.7648], ["Hf", 0.5454, 0.6272, 0.8173], ["O", 0.5367, 0.9951, 0.9583], ["Hf", 0.7258, 0.6101, 0.8722], ["O", 0.1837, 0.3932, 0.6659], ["Hf", 0.3775, 0.277, 0.8365], ["Hf", 0.679, 0.1607, 0.6968], ["O", 0.4121, 0.6382, 0.8484], ["O", 0.0323, 0.9868, 0.9588], ["O", 0.3547, 0.8884, 0.8443], ["O", 0.3004, 0.7364, 0.7265], ["O", 0.702, 0.1634, 0.7781], ["O", 0.3341, 0.1776, 0.9586]]}, "structure_after_r2scan": {"lattice_angstrom": [[9.567, 5.524, 0.0], [-9.567, 5.524, 0.0], [0.0, 0.0, 44.883]], "sites_fractional": [["Ga", 0.0017, 0.5026, 0.6243], ["Ga", 0.1674, 0.8395, 0.6251], ["Ga", 0.9956, 0.0046, 0.6228], ["Ga", 0.1659, 0.3415, 0.6258], ["Ga", 0.3326, 0.6754, 0.6275], ["Ga", 0.3278, 0.1685, 0.6271], ["Ga", 0.4942, 0.4986, 0.6237], ["Ga", 0.6642, 0.8298, 0.6238], ["Ga", 0.5007, 0.0083, 0.6239], ["Ga", 0.6689, 0.3326, 0.6257], ["Ga", 0.8282, 0.6649, 0.6235], ["Ga", 0.8263, 0.1604, 0.625], ["N", 0.1667, 0.6715, 0.6111], ["N", 0.3319, 0.0061, 0.6103], ["N", 0.1649, 0.1734, 0.6107], ["N", 0.332, 0.5087, 0.6108], ["N", 0.4995, 0.8375, 0.6119], ["N", 0.4994, 0.3316, 0.6122], ["N", 0.6621, 0.6631, 0.6095], ["N", 0.8274, 0.9972, 0.6093], ["N", 0.6677, 0.17, 0.6097], ["N", 0.8338, 0.5005, 0.6106], ["N", 0.9967, 0.8343, 0.6113], ["N", 0.9946, 0.3313, 0.6118], ["Ga", 0.1674, 0.6677, 0.5676], ["Ga", 0.3332, 0.0014, 0.5674], ["Ga", 0.1673, 0.1683, 0.5675], ["Ga", 0.333, 0.5017, 0.5675], ["Ga", 0.4994, 0.8334, 0.5678], ["Ga", 0.4999, 0.3322, 0.568], ["Ga", 0.6661, 0.6661, 0.5666], ["Ga", 0.8324, 0.9998, 0.5666], ["Ga", 0.6671, 0.1673, 0.5669], ["Ga", 0.8333, 0.4996, 0.5672], ["Ga", 0.9999, 0.8333, 0.5674], ["Ga", 0.9992, 0.3326, 0.5678], ["N", 0.0, 0.5, 0.553], ["N", 0.1667, 0.8333, 0.553], ["N", 0.0, 0.0, 0.553], ["N", 0.1667, 0.3333, 0.553], ["N", 0.3333, 0.6667, 0.553], ["N", 0.3333, 0.1667, 0.553], ["N", 0.5, 0.5, 0.553], ["N", 0.6667, 0.8333, 0.553], ["N", 0.5, 0.0, 0.553], ["N", 0.6667, 0.3333, 0.553], ["N", 0.8333, 0.6667, 0.553], ["N", 0.8333, 0.1667, 0.553], ["Ga", 0.0, 0.5, 0.5094], ["Ga", 0.1667, 0.8333, 0.5094], ["Ga", 0.0, 0.0, 0.5094], ["Ga", 0.1667, 0.3333, 0.5094], ["Ga", 0.3333, 0.6667, 0.5094], ["Ga", 0.3333, 0.1667, 0.5094], ["Ga", 0.5, 0.5, 0.5094], ["Ga", 0.6667, 0.8333, 0.5094], ["Ga", 0.5, 0.0, 0.5094], ["Ga", 0.6667, 0.3333, 0.5094], ["Ga", 0.8333, 0.6667, 0.5094], ["Ga", 0.8333, 0.1667, 0.5094], ["N", 0.1667, 0.6667, 0.4951], ["N", 0.3333, 1.0, 0.4951], ["N", 0.1667, 0.1667, 0.4951], ["N", 0.3333, 0.5, 0.4951], ["N", 0.5, 0.8333, 0.4951], ["N", 0.5, 0.3333, 0.4951], ["N", 0.6667, 0.6667, 0.4951], ["N", 0.8333, 1.0, 0.4951], ["N", 0.6667, 0.1667, 0.4951], ["N", 0.8333, 0.5, 0.4951], ["N", 0.0, 0.8333, 0.4951], ["N", 1.0, 0.3333, 0.4951], ["Ga", 0.1667, 0.6667, 0.4515], ["Ga", 0.3333, 1.0, 0.4515], ["Ga", 0.1667, 0.1667, 0.4515], ["Ga", 0.3333, 0.5, 0.4515], ["Ga", 0.5, 0.8333, 0.4515], ["Ga", 0.5, 0.3333, 0.4515], ["Ga", 0.6667, 0.6667, 0.4515], ["Ga", 0.8333, 1.0, 0.4515], ["Ga", 0.6667, 0.1667, 0.4515], ["Ga", 0.8333, 0.5, 0.4515], ["Ga", 0.0, 0.8333, 0.4515], ["Ga", 1.0, 0.3333, 0.4515], ["N", 0.0, 0.5, 0.4373], ["N", 0.1667, 0.8333, 0.4373], ["N", 0.0, 0.0, 0.4373], ["N", 0.1667, 0.3333, 0.4373], ["N", 0.3333, 0.6667, 0.4373], ["N", 0.3333, 0.1667, 0.4373], ["N", 0.5, 0.5, 0.4373], ["N", 0.6667, 0.8333, 0.4373], ["N", 0.5, 0.0, 0.4373], ["N", 0.6667, 0.3333, 0.4373], ["N", 0.8333, 0.6667, 0.4373], ["N", 0.8333, 0.1667, 0.4373], ["Ga", 0.0, 0.5, 0.3937], ["Ga", 0.1667, 0.8333, 0.3937], ["Ga", 0.0, 0.0, 0.3937], ["Ga", 0.1667, 0.3333, 0.3937], ["Ga", 0.3333, 0.6667, 0.3937], ["Ga", 0.3333, 0.1667, 0.3937], ["Ga", 0.5, 0.5, 0.3937], ["Ga", 0.6667, 0.8333, 0.3937], ["Ga", 0.5, 0.0, 0.3937], ["Ga", 0.6667, 0.3333, 0.3937], ["Ga", 0.8333, 0.6667, 0.3937], ["Ga", 0.8333, 0.1667, 0.3937], ["N", 0.1667, 0.6667, 0.3794], ["N", 0.3333, 1.0, 0.3794], ["N", 0.1667, 0.1667, 0.3794], ["N", 0.3333, 0.5, 0.3794], ["N", 0.5, 0.8333, 0.3794], ["N", 0.5, 0.3333, 0.3794], ["N", 0.6667, 0.6667, 0.3794], ["N", 0.8333, 1.0, 0.3794], ["N", 0.6667, 0.1667, 0.3794], ["N", 0.8333, 0.5, 0.3794], ["N", 0.0, 0.8333, 0.3794], ["N", 1.0, 0.3333, 0.3794], ["H", 0.3333, 1.0, 0.3567], ["H", 0.1667, 0.1667, 0.3567], ["H", 0.3333, 0.5, 0.3567], ["H", 0.5, 0.8333, 0.3567], ["H", 0.6667, 0.6667, 0.3567], ["H", 0.6667, 0.1667, 0.3567], ["H", 0.8333, 0.5, 0.3567], ["H", 0.0, 0.8333, 0.3567], ["H", 1.0, 0.3333, 0.3567], ["Ga", 0.0074, 0.4978, 0.0001], ["Ga", 0.167, 0.8263, 0.0001], ["Ga", 0.0053, 0.9987, 0.9995], ["Ga", 0.1672, 0.3283, 0.9995], ["Ga", 0.337, 0.6723, 0.0015], ["Ga", 0.3338, 0.1647, 0.9994], ["Ga", 0.5013, 0.4974, 0.0013], ["Ga", 0.6652, 0.8304, 0.9991], ["Ga", 0.5038, 0.997, 0.999], ["Ga", 0.6663, 0.3295, 0.0009], ["Ga", 0.8355, 0.6666, 0.0026], ["Ga", 0.8346, 0.1659, 0.0006], ["N", 0.1676, 0.6637, 0.0159], ["N", 0.3353, 0.9968, 0.0125], ["N", 0.1689, 0.1643, 0.0148], ["N", 0.3334, 0.4998, 0.013], ["N", 0.5057, 0.8349, 0.0154], ["N", 0.5002, 0.3304, 0.015], ["N", 0.6668, 0.6662, 0.015], ["N", 0.8352, 0.9968, 0.0124], ["N", 0.6678, 0.1643, 0.0148], ["N", 0.8371, 0.4974, 0.0132], ["N", 0.0038, 0.8332, 0.0151], ["N", 0.0022, 0.3299, 0.0148], ["Ga", 0.1665, 0.6664, 0.0584], ["Ga", 0.3339, 0.9997, 0.0569], ["Ga", 0.167, 0.1664, 0.0578], ["Ga", 0.3328, 0.4998, 0.0573], ["Ga", 0.5012, 0.8342, 0.0582], ["Ga", 0.4997, 0.3326, 0.058], ["Ga", 0.6663, 0.6672, 0.0581], ["Ga", 0.8335, 0.9993, 0.057], ["Ga", 0.6666, 0.166, 0.0579], ["Ga", 0.8341, 0.4993, 0.0575], ["Ga", 0.0012, 0.8341, 0.0581], ["Ga", 0.0005, 0.333, 0.0578], ["N", 0.0, 0.5, 0.0721], ["N", 0.1667, 0.8333, 0.0721], ["N", 0.0, 0.0, 0.0721], ["N", 0.1667, 0.3333, 0.0721], ["N", 0.3333, 0.6667, 0.0721], ["N", 0.3333, 0.1667, 0.0721], ["N", 0.5, 0.5, 0.0721], ["N", 0.6667, 0.8333, 0.0721], ["N", 0.5, 0.0, 0.0721], ["N", 0.6667, 0.3333, 0.0721], ["N", 0.8333, 0.6667, 0.0721], ["N", 0.8333, 0.1667, 0.0721], ["Ga", 0.0, 0.5, 0.1157], ["Ga", 0.1667, 0.8333, 0.1157], ["Ga", 0.0, 0.0, 0.1157], ["Ga", 0.1667, 0.3333, 0.1157], ["Ga", 0.3333, 0.6667, 0.1157], ["Ga", 0.3333, 0.1667, 0.1157], ["Ga", 0.5, 0.5, 0.1157], ["Ga", 0.6667, 0.8333, 0.1157], ["Ga", 0.5, 0.0, 0.1157], ["Ga", 0.6667, 0.3333, 0.1157], ["Ga", 0.8333, 0.6667, 0.1157], ["Ga", 0.8333, 0.1667, 0.1157], ["N", 0.1667, 0.6667, 0.13], ["N", 0.3333, 1.0, 0.13], ["N", 0.1667, 0.1667, 0.13], ["N", 0.3333, 0.5, 0.13], ["N", 0.5, 0.8333, 0.13], ["N", 0.5, 0.3333, 0.13], ["N", 0.6667, 0.6667, 0.13], ["N", 0.8333, 1.0, 0.13], ["N", 0.6667, 0.1667, 0.13], ["N", 0.8333, 0.5, 0.13], ["N", 0.0, 0.8333, 0.13], ["N", 1.0, 0.3333, 0.13], ["Ga", 0.1667, 0.6667, 0.1736], ["Ga", 0.3333, 1.0, 0.1736], ["Ga", 0.1667, 0.1667, 0.1736], ["Ga", 0.3333, 0.5, 0.1736], ["Ga", 0.5, 0.8333, 0.1736], ["Ga", 0.5, 0.3333, 0.1736], ["Ga", 0.6667, 0.6667, 0.1736], ["Ga", 0.8333, 1.0, 0.1736], ["Ga", 0.6667, 0.1667, 0.1736], ["Ga", 0.8333, 0.5, 0.1736], ["Ga", 0.0, 0.8333, 0.1736], ["Ga", 1.0, 0.3333, 0.1736], ["N", 0.0, 0.5, 0.1879], ["N", 0.1667, 0.8333, 0.1879], ["N", 0.0, 0.0, 0.1879], ["N", 0.1667, 0.3333, 0.1879], ["N", 0.3333, 0.6667, 0.1879], ["N", 0.3333, 0.1667, 0.1879], ["N", 0.5, 0.5, 0.1879], ["N", 0.6667, 0.8333, 0.1879], ["N", 0.5, 0.0, 0.1879], ["N", 0.6667, 0.3333, 0.1879], ["N", 0.8333, 0.6667, 0.1879], ["N", 0.8333, 0.1667, 0.1879], ["Ga", 0.0, 0.5, 0.2315], ["Ga", 0.1667, 0.8333, 0.2315], ["Ga", 0.0, 0.0, 0.2315], ["Ga", 0.1667, 0.3333, 0.2315], ["Ga", 0.3333, 0.6667, 0.2315], ["Ga", 0.3333, 0.1667, 0.2315], ["Ga", 0.5, 0.5, 0.2315], ["Ga", 0.6667, 0.8333, 0.2315], ["Ga", 0.5, 0.0, 0.2315], ["Ga", 0.6667, 0.3333, 0.2315], ["Ga", 0.8333, 0.6667, 0.2315], ["Ga", 0.8333, 0.1667, 0.2315], ["N", 0.1667, 0.6667, 0.2457], ["N", 0.3333, 1.0, 0.2457], ["N", 0.1667, 0.1667, 0.2457], ["N", 0.3333, 0.5, 0.2457], ["N", 0.5, 0.8333, 0.2457], ["N", 0.5, 0.3333, 0.2457], ["N", 0.6667, 0.6667, 0.2457], ["N", 0.8333, 1.0, 0.2457], ["N", 0.6667, 0.1667, 0.2457], ["N", 0.8333, 0.5, 0.2457], ["N", 0.0, 0.8333, 0.2457], ["N", 1.0, 0.3333, 0.2457], ["H", 0.3333, 1.0, 0.2685], ["H", 0.1667, 0.1667, 0.2685], ["H", 0.3333, 0.5, 0.2685], ["H", 0.5, 0.8333, 0.2685], ["H", 0.6667, 0.6667, 0.2685], ["H", 0.6667, 0.1667, 0.2685], ["H", 0.8333, 0.5, 0.2685], ["H", 0.0, 0.8333, 0.2685], ["H", 1.0, 0.3333, 0.2685], ["Zr", 0.001, 0.8174, 0.9346], ["O", 0.347, 0.1123, 0.86], ["O", 0.7116, 0.3317, 0.6665], ["O", 0.1647, 0.165, 0.7175], ["Hf", 0.669, 0.6577, 0.9356], ["O", 0.477, 0.4869, 0.6646], ["O", 0.4374, 0.4313, 0.8007], ["O", 0.8461, 0.3243, 0.9092], ["Hf", 0.679, 0.1764, 0.9326], ["Hf", 0.2984, 0.3497, 0.6942], ["Hf", 0.1781, 0.8378, 0.8766], ["O", 0.7205, 0.726, 0.8374], ["O", 0.5667, 0.9364, 0.7086], ["Hf", 0.2747, 0.6767, 0.823], ["Hf", 0.8567, 0.1114, 0.7672], ["O", 0.1962, 0.1694, 0.811], ["O", 0.2262, 0.4491, 0.7201], ["O", 0.3397, 0.8644, 0.9054], ["Zr", 0.8017, 0.9608, 0.6921], ["O", 0.9278, 0.8847, 0.7118], ["O", 0.2842, 0.1771, 0.6673], ["O", 0.3558, 0.643, 0.915], ["O", 0.6531, 0.6444, 0.7763], ["O", 0.2435, 0.346, 0.8537], ["Hf", 0.1596, 0.7918, 0.7527], ["O", 0.9639, 0.3504, 0.847], ["O", 0.0262, 0.1738, 0.9084], ["O", 0.3413, 0.3334, 0.9097], ["O", 0.7845, 0.1073, 0.6646], ["O", 0.6193, 0.0104, 0.9027], ["O", 0.5238, 0.4949, 0.9606], ["O", 0.0444, 0.6801, 0.9065], ["Hf", 0.374, 0.9096, 0.694], ["O", 0.8243, 0.1144, 0.7219], ["O", 0.3473, 0.7365, 0.9633], ["O", 0.225, 0.9302, 0.7186], ["O", 0.5087, 0.1304, 0.7187], ["O", 0.8388, 0.7561, 0.9054], ["O", 0.0542, 0.4933, 0.9603], ["Hf", 0.8548, 0.4951, 0.7561], ["O", 0.1195, 0.4736, 0.9041], ["Zr", 0.511, 0.8268, 0.752], ["Hf", 0.1867, 0.6512, 0.9331], ["Hf", 0.0945, 0.2964, 0.8204], ["O", 0.3232, 0.7145, 0.6689], ["O", 0.8365, 0.1871, 0.9595], ["O", 0.1316, 0.7801, 0.9602], ["Hf", 0.2535, 0.9708, 0.8153], ["O", 0.4355, 0.9459, 0.7646], ["O", 0.0158, 0.5225, 0.666], ["O", 0.503, 0.046, 0.6637], ["Hf", 0.7929, 0.2699, 0.8184], ["O", 0.1818, 0.4879, 0.8082], ["O", 0.0283, 0.5927, 0.7233], ["Hf", 0.6373, 0.6232, 0.691], ["O", 0.5178, 0.4741, 0.8562], ["O", 0.9573, 0.9917, 0.7657], ["O", 0.833, 0.6905, 0.9622], ["Hf", 0.501, 0.8397, 0.9292], ["O", 0.8202, 0.5143, 0.8593], ["Hf", 0.9646, 0.4813, 0.877], ["Hf", 0.1692, 0.1501, 0.9283], ["O", 0.6497, 0.3767, 0.7669], ["O", 0.6357, 0.8052, 0.957], ["O", 0.1475, 0.2924, 0.9591], ["O", 0.6528, 0.4897, 0.9115], ["O", 0.1863, 0.9712, 0.7729], ["O", 0.9779, 0.0102, 0.6635], ["O", 0.4767, 0.4835, 0.7189], ["Hf", 0.5003, 0.3286, 0.9329], ["O", 0.2065, 0.7732, 0.7948], ["O", 0.704, 0.9098, 0.7687], ["O", 0.1435, 0.9702, 0.9073], ["O", 0.7524, 0.5725, 0.7209], ["O", 0.8015, 0.3508, 0.7203], ["O", 0.7945, 0.624, 0.6643], ["Hf", 0.1672, 0.1439, 0.7642], ["O", 0.6417, 0.1814, 0.8476], ["O", 0.0712, 0.2555, 0.7731], ["O", 0.9474, 0.7107, 0.7624], ["O", 0.6662, 0.7727, 0.7213], ["Hf", 0.3703, 0.5134, 0.8848], ["O", 0.1886, 0.8805, 0.6653], ["Hf", 0.0063, 0.3106, 0.9322], ["O", 0.4448, 0.7168, 0.7918], ["Hf", 0.5221, 0.4482, 0.7599], ["O", 0.5266, 0.1895, 0.908], ["O", 0.3792, 0.2444, 0.7546], ["O", 0.6727, 0.7971, 0.6643], ["Hf", 0.8522, 0.505, 0.6893], ["O", 0.0975, 0.8832, 0.8427], ["Hf", 0.1246, 0.0006, 0.6903], ["Hf", 0.8206, 0.7978, 0.7527], ["O", 0.88, 0.1513, 0.8125], ["O", 0.642, 0.3039, 0.9602], ["Hf", 0.4938, 0.0556, 0.8735], ["O", 0.5728, 0.6668, 0.8981], ["O", 0.901, 0.4418, 0.7927], ["O", 0.1375, 0.6471, 0.8568], ["O", 0.4347, 0.1603, 0.8055], ["Hf", 0.1777, 0.5648, 0.6976], ["Hf", 0.5121, 0.1546, 0.7642], ["Hf", 0.5422, 0.6313, 0.8173], ["O", 0.5422, 0.0038, 0.9586], ["Hf", 0.723, 0.6153, 0.8717], ["O", 0.1848, 0.3934, 0.6656], ["Hf", 0.3762, 0.2816, 0.8363], ["Hf", 0.6801, 0.1634, 0.6969], ["O", 0.4087, 0.6426, 0.8488], ["O", 0.0314, 0.992, 0.9586], ["O", 0.3539, 0.8934, 0.8444], ["O", 0.2991, 0.7379, 0.7267], ["O", 0.7025, 0.1702, 0.7775], ["O", 0.3336, 0.1816, 0.9585]]}, "definitions": "The barrier for holes is the channel's valence edge less the insulator's, and that for electrons is the insulator's conduction edge less the channel's. By our own rule, the glass's valence edge passes over one filled level for every 20 anions, which in oxides usually puts it 0.2 to 0.7 eV under the highest, and with nitrogen can put it further. Its conduction edge passes over up to as many empty levels that are spread over fewer than ten atoms.", "run_times": ["r²SCAN and HSE06 on the channel's crystal (4 atoms): 11 s on 16 vCPUs (Intel Xeon).", "melt, quench and vibrations of the glass with PET-MAD, 6 runs (99 atoms): 1,699 to 2,197 s each on 4 vCPUs (AMD EPYC).", "r²SCAN relaxation of the glass in the DFT code, 6 runs (99 atoms): 256 to 1,039 s each on 16 vCPUs (AMD EPYC, Intel Xeon).", "levels of the glass in the DFT code, once with HSE06 and twice with dielectric-dependent PBE0, 6 runs (99 atoms): 452 to 1,726 s each on 16 vCPUs (AMD EPYC, Intel Xeon).", "melt and quench of the insulator on the channel with PET-MAD, 10 runs (282 atoms): 1,193 to 2,092 s each on 16 vCPUs (AMD EPYC).", "r²SCAN relaxation of the stack in the DFT code, 10 runs (372 atoms): 417 to 1,278 s each on 16 vCPUs (AMD EPYC, Intel Xeon)."]}